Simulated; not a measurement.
{"formula": "Cs3ScS3", "space_group": "C2/m", "property": "band gap", "method": {"name": "HSE06, without phonons or spin–orbit coupling, but for the values that name the coupling", "program": "dft", "known_error": "In our tests on 150 semiconductors to which it gave 1 to 4 eV, HSE06 missed the measured gap by 0.3 eV on average, and was up to about 1 eV too narrow in ionic ones."}, "notes": ["Coordinates of k are in the reciprocal axes of the conventional cell."], "values": {"band_gap_eV": 3.57, "gap_type": "direct", "valence_top_at": "zone-boundary point k = (0, 1, 0)", "conduction_bottom_at": "zone-boundary point k = (0, 1, 0)", "least_direct_gap_eV": 3.57, "band_gap_with_spin_orbit_eV": 3.57}, "structure": {"cell": {"a": 9.237, "b": 13.752, "c": 8.378, "beta": 103.4}, "sites": [["Cs", "4g", 0, 0.1769, 0], ["Cs", "4h", 0, 0.2637, 0.5], ["Cs", "4i", 0.3794, 0, 0.1437], ["Sc", "4i", 0.1651, 0, 0.6454], ["S", "4i", 0.1007, 0, 0.3397], ["S", "8j", 0.2085, 0.3583, 0.2257]], "relaxed_in": "r²SCAN+rVV10", "starting_structure": "a calculated one, made by putting other elements into a structure from the Materials Project or the Crystallography Open Database and relaxing it with the learned potential PET-OMat"}, "ground_state": {"method": "r²SCAN+rVV10", "program": "dft", "energy_above_hull_meV_per_atom": 0, "band_gap_eV": 2.82, "magnetic_order": "none"}, "notes_on_the_results": {"notes": ["Spin–orbit coupling doesn't change the gap in r²SCAN on this structure, and so is taken not to change HSE06's."]}, "run_times": {"this_property": ["HSE06 single point with band energies (14 atoms, 3×3×3 k-mesh, bands at 6 k-points): 20 s on 32 vCPUs (AMD EPYC).", "r²SCAN single point (14 atoms, 3×3×3 k-mesh): 13 s on 4 vCPUs (Intel Xeon).", "r²SCAN single point (14 atoms, 84 k-points): 6 s on 16 vCPUs (AMD EPYC).", "r²SCAN single point with band energies, 2 runs (14 atoms, 3×3×3 k-mesh): 11 s (bands at 22 k-points) and 20 s (bands at 76 k-points) on 16 vCPUs (AMD EPYC).", "r²SCAN+SOC single point with band energies (14 atoms, 3×3×3 k-mesh, with a search for the band edges over many further k-points): 19 s on 16 vCPUs (AMD EPYC).", "Together these used 26 vCPU-minutes.", "Of these, the runs added for a study of the band edges with spin–orbit coupling (methods run: r²SCAN, r²SCAN+SOC) used 16 vCPU-minutes.", "A calculation may also rest on runs that weren't added for it."]}}